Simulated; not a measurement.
{"formula": "LiReO4", "space_group": "P-1", "property": "band gap under pressure", "method": {"name": "r²SCAN, from cells of slightly less and more volume with the shape and atoms relaxed, at 0 K", "program": "dft", "known_error": "In our tests of r²SCAN on nine mostly stiff crystals without moments, the gap's dE/d ln V was on average 1.0 eV from the measured one and its dE/dP 7 meV per GPa, though a soft crystal's error per GPa can be many times that."}, "notes": ["The slopes leave out spin–orbit coupling, which can change them.", "The remaining notes are on the crystal's structure and ground state.", "The gap in r²SCAN is typically 20 to 30% too narrow, by our tests."], "caution": "Some of these results are doubtful; see the notes after them.", "structure": {"cell": {"a": 6.907, "b": 8.411, "c": 9.675, "alpha": 96.77, "beta": 106.96, "gamma": 101.44}, "sites": [["Li", "2i", 0.0345, 0.1187, 0.2858], ["Li", "2i", 0.2547, 0.6986, 0.9104], ["Li", "2i", 0.4648, 0.3091, 0.509], ["Re", "2i", 0.0243, 0.2937, 0.6219], ["Re", "2i", 0.2973, 0.4046, 0.1598], ["Re", "2i", 0.4946, 0.0074, 0.2441], ["O", "2i", 0.0181, 0.1198, 0.7011], ["O", "2i", 0.0576, 0.279, 0.147], ["O", "2i", 0.1376, 0.2767, 0.4837], ["O", "2i", 0.1606, 0.4673, 0.7541], ["O", "2i", 0.2279, 0.6916, 0.4559], ["O", "2i", 0.2513, 0.5687, 0.0766], ["O", "2i", 0.2707, 0.8728, 0.7574], ["O", "2i", 0.344, 0.9103, 0.0691], ["O", "2i", 0.3582, 0.1296, 0.3173], ["O", "2i", 0.4296, 0.297, 0.0719], ["O", "2i", 0.4457, 0.478, 0.3431], ["O", "2i", 0.4544, 0.1394, 0.6504]], "relaxed_in": "r²SCAN", "starting_structure": "a measured one from the Crystallography Open Database"}, "values": {"gap_slope_with_pressure_meV_per_GPa": -11.4, "gap_slope_with_log_volume_eV": 0.32, "least_direct_gap_slope_with_log_volume_eV": 0.3, "hydrostatic_bulk_modulus_GPa": 28.0}, "ground_state": {"method": "r²SCAN", "program": "dft", "energy_above_hull_meV_per_atom": 0, "band_gap_eV": 4.64, "band_gap_with_spin_orbit_eV": 4.61, "magnetic_order": "none"}, "notes_on_the_results": {"notes": ["With 2% less and more volume (steps of 0.02 in ln V), and the shape and atoms relaxed, the pressure changes by +0.60 and −0.52 GPa, which is a bulk modulus of 28.0 GPa. Each 1% of volume changes a by 0.22%, b by 0.32% and c by 0.46%, and the angles too.", "The r²SCAN gap changes by −6 meV when squeezed and by +7 meV when stretched, so dE/d ln V is 0.32 eV and dE/dP is −11.4 meV per GPa.", "The least direct gap changes by −5 meV when squeezed and by +7 meV when stretched, so its dE/d ln V is 0.30 eV and its dE/dP is −10.6 meV per GPa.", "A slope of under 1 eV in the volume is within the method's error, so even its sign is unsure."]}, "run_times": {"this_property": ["r²SCAN relaxation in a fixed cell, 11 runs (36 atoms, 90 k-points): from 37 s (3 steps) to 68 s (5 steps) on 16 vCPUs (AMD EPYC), summing to 9.8 min.", "r²SCAN single point with band energies, 3 runs (36 atoms, 24 k-points, bands at 80 k-points): 23 to 27 s each on 16 vCPUs (AMD EPYC), summing to 74 s.", "Together these used 2.9 vCPU-hours."]}}